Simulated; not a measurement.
{"formula": "Ni3CuAl4", "space_group": "P4/mmm", "property": "orbital make-up of the electronic states", "method": {"name": "r²SCAN, with Löwdin's projections of the states", "program": "our DFT code", "known_error": "In our tests on 61 crystals, our DFT code and VASP agreed within 0.05 eV on a centre and 1 point on a share nine times in ten, but another choice of orbitals often changes a share by 10 to 60% of itself, and typically moves a centre by 0.1 eV, or by 0.3 for an early metal's d and 0.7 for a metal's p."}, "notes": ["Our DFT code projects the states on free atoms' orbitals, made orthogonal by Löwdin's method, and our own script averages over energy, so counts and shares are approximate.", "A shell's centre is the mean energy of the middle 80% of its filled states, over all its element's atoms, and its marks are the means around their 10% and 90% points. Its count includes its share of the bonds, so a formally empty shell has one too.", "Energies are from the Fermi level, and states are counted down to −12 eV, or −17 for Al 3p. A shell may have gaps between its marks, so its centre is a mean and needn't be a level. Weight in a distant band can pull a mark far out, and the centre too.", "Densities of states are of both spins, and are converged to about 5%, except beside narrow peaks and in dips. Those at the Fermi level are averaged over about 0.1 eV, so beside a steep edge they take in its tail.", "The rest of the states lies in shells that aren't named, such as most elements' outer s, or in no orbital, as between the atoms. Most metals' empty p shells aren't projected on, so their neighbours' counts and shares take in part of that weight."], "values": {"filled_shells": {"Ni 3d": {"electrons_per_atom": 9.0, "centre_eV": -2.45, "lower_mark_eV": -4.1, "upper_mark_eV": -1.1}, "Cu 3d": {"electrons_per_atom": 9.7, "centre_eV": -4.26, "lower_mark_eV": -5.4, "upper_mark_eV": -3.1}, "Al 3p": {"electrons_per_atom": 2.4, "centre_eV": -4.63, "lower_mark_eV": -8.7, "upper_mark_eV": -1.2}}, "states_at_the_fermi_level_per_eV_per_atom": 0.31, "mean_states_per_eV_per_atom_in_ranges_from_the_fermi_level": {"−1.5 to 0 eV": 0.46, "−0.3 to 0 eV": 0.38, "0 to 0.3 eV": 0.29, "0 to 1.5 eV": 0.22}, "shares_at_the_fermi_level_percent": {"Ni 3d": 48, "Al 3p": 34, "Cu 3d": 2, "the rest": 15}, "states_at_the_fermi_level_per_eV_per_atom_of_its_element": {"Ni 3d": 0.4, "Cu 3d": 0.052, "Al 3p": 0.21}}, "structure": {"cell": {"a": 2.883, "c": 11.552}, "sites": [["Ni", "1a", 0, 0, 0], ["Ni", "2g", 0, 0, 0.2466], ["Cu", "1b", 0, 0, 0.5], ["Al", "2h", 0.5, 0.5, 0.1225], ["Al", "2h", 0.5, 0.5, 0.3665]], "relaxed_in": "r²SCAN", "starting_structure": "a calculated one from the Alexandria database"}, "ground_state": {"method": "r²SCAN", "program": "our DFT code", "energy_above_hull_meV_per_atom": 11, "magnetic_order": "none"}, "notes_on_the_results": {"notes": ["Within 1.5 eV of the Fermi level the density of states, per eV and atom and averaged over about 0.1 eV, is highest (0.64) at −0.70 eV. Within 1.5 eV of the Fermi level it is lowest (0.16) at +1.10 eV."]}, "run_times": {"this_property": ["Our DFT code, r²SCAN single point with density of states (8 atoms, 432 k-points, 3,174-point k-mesh for the density of states): 40 s on 4 vCPUs (AMD EPYC)."]}}